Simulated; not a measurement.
{"formula": "In4Se3", "space_group": "Pnnm", "property": "relaxed structure and ground state", "method": {"name": "B3LYP", "program": "dft", "in_general": "The crystal is relaxed with density functional theory in a plane-wave PAW code, using B3LYP, a hybrid functional that was fitted to molecules, with a fifth of exact exchange, with spin. DFT starts from a learned potential's guess (PET-MAD or PET-OMat) where that lies near the starting structure, and from the starting structure too where the guess goes far. A few collinear magnetic orders are tried wherever a moment survives, and the relaxation keeps the starting symmetry unless such an order lowers it. All this is at 0 K, for perfectly ordered crystals, without zero-point energy, spin–orbit coupling, a Hubbard U or long-range dispersion forces. Here r²SCAN relaxes each crystal first and searches its magnetic orders. B3LYP then relaxes it again on a coarser k-mesh, and its energy is corrected to the usual mesh by the change that r²SCAN shows between the two. In HSE06, where we tested it, that leaves an error of about 2 meV per atom in an insulator, and up to 20 in a metal. Where both functionals give a crystal no moments and a gap of over 0.15 eV, and r²SCAN shows that the coarser mesh displaces its structure, that is corrected in the same way."}, "structure": {"cell": {"a": 12.808, "b": 17.054, "c": 4.161}, "sites": [["In", "4g", 0.044, 0.2014, 0], ["In", "4g", 0.1233, 0.4281, 0], ["In", "4g", 0.1486, 0.056, 0], ["In", "4g", 0.1488, 0.7125, 0], ["Se", "4g", 0.3488, 0.4581, 0], ["Se", "4g", 0.3517, 0.1101, 0], ["Se", "4g", 0.3434, 0.7759, 0]], "relaxed_in": "B3LYP", "starting_structure": "a calculated one from the Materials Project", "before_relaxation": {"space_group": "Pnnm", "cell": {"a": 12.485, "b": 15.579, "c": 4.115}, "sites": [["In", "4g", 0.0263, 0.188, 0], ["In", "4g", 0.1069, 0.4247, 0], ["In", "4g", 0.1439, 0.0361, 0], ["In", "4g", 0.1603, 0.7108, 0], ["Se", "4g", 0.343, 0.4293, 0], ["Se", "4g", 0.3472, 0.0988, 0], ["Se", "4g", 0.3599, 0.7705, 0]]}}, "values": {"volume_Å3_per_atom": 32.46, "density_g_per_cm3": 5.09, "formation_energy_eV_per_atom": -0.59, "band_gap_eV": 1.4, "least_direct_gap_eV": 1.4, "magnetic_order": "none"}, "notes_on_the_results": {"notes": ["Relaxed In₄Se₃: space group Pnnm, 28 atoms in the primitive cell, 32.46 Å³ per atom, 5.09 g/cm³", "Neighbours: In1 has 2 In at 2.82 and 2.87 Å and 2 Se at 2.83 Å [3 more Se at 4.24 Å]. In2 has 3 Se (1 at 2.93 and 2 at 3.35 Å) [InSe₃, with angles of 77 and 91°; 2 more Se at 3.75 Å]. In3 and In4 have 3 Se at 2.67 to 2.76 Å and 1 In at 2.82 to 2.87 Å [InSe₃, with angles of 100, 101, 103 and 105°]. Se1 has 3 In (2 at 2.67 and 1 at 2.93 Å). Se2 has 3 In (2 at 2.72 and 1 at 2.76 Å). Se3 has 5 In (1 at 2.72, 2 at 2.83 and 2 at 3.35 Å).", "The strongest bonds, judged by their lengths, form a three-dimensional network, which would be layers without the In–Se bonds of 3.35 Å or more.", "Formation energy: −0.590 eV per atom, from tetragonal In (space group I4/mmm) and trigonal Se (space group P3_121).", "Magnetism: no moments.", "r²SCAN had relaxed the crystal to 28.61 Å³ per atom.", "Band gap (B3LYP): 1.40 eV, direct, at Γ. On this structure r²SCAN's gap is 0.85 eV, and direct."]}, "run_times": {"this_calculation": ["r²SCAN single point, 2 runs (28 atoms): 16 s (10 k-points) and 45 s (12 k-points, spin-polarised) on 4 vCPUs.", "r²SCAN single point (28 atoms, 64 k-points): 19 s on 16 vCPUs (AMD EPYC).", "r²SCAN relaxation, 2 runs (28 atoms): 96 s (24 k-points, 8 steps) and 97 s (60 k-points, 2 steps) on 4 vCPUs (Intel Xeon).", "B3LYP relaxation, 2 runs (28 atoms): 95 s (10 k-points, 2 steps) and 3.7 min (12 k-points, 10 steps) on 32 vCPUs.", "r²SCAN single point with band energies, 2 runs (28 atoms, 24 k-points): 18 s (bands at 4 k-points) and 54 s (bands at 70 k-points) on 16 vCPUs (AMD EPYC).", "B3LYP single point (28 atoms, 10 k-points): 55 s on 32 vCPUs (Intel Xeon).", "B3LYP single point with band energies (28 atoms, 10 k-points, bands at 3 k-points): 82 s on 32 vCPUs (Intel Xeon).", "Together these used 4.7 vCPU-hours."]}}